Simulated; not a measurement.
{"formula": "Hf6Co7Al16", "space_group": "Fm-3m", "property": "Raman spectrum", "method": {"name": "harmonic modes at Γ, from force constants by displacements in r²SCAN", "program": "The DFT code, with our own scripts for the modes and their symmetries", "known_error": "In our tests on 8 metals, half of 23 measured Raman lines were met within 2.1%, but three were 13 to 15% off."}, "notes": ["The lines' areas aren't calculated.", "Scattering by magnons is left out.", "The k-points can move a metal's low modes far: in our tests a denser mesh raised one by half in one metal, and made a large imaginary one real in another.", "The values leave out spin–orbit coupling.", "The remaining notes are on the crystal's structure and ground state.", "r²SCAN can give a metal moments that are too large, or that the real one lacks, and can choose the wrong order."], "caution": "Some of these results are doubtful; see the notes after them.", "structure": {"cell": {"a": 11.923}, "sites": [["Hf", "24e", 0.3039, 0, 0], ["Co", "4a", 0, 0, 0], ["Co", "24d", 0, 0.25, 0.25], ["Al", "32f", 0.1183, 0.1183, 0.1183], ["Al", "32f", 0.3337, 0.3337, 0.3337]], "relaxed_in": "r²SCAN", "starting_structure": "a calculated one from the Materials Project"}, "values": {"lines_allowed_by_symmetry": 11, "strongest_line_cm-1": null, "strongest_line_percent_of_area": null, "strongest_line_efficiency_1e-9_per_cm_per_sr": null, "total_efficiency_1e-9_per_cm_per_sr": null, "lines": [{"frequency_cm-1": 76, "symmetry": "Eg", "kinetic_energy_and_motion": "Hf 96%"}, {"frequency_cm-1": 98, "symmetry": "T2g", "kinetic_energy_and_motion": "Hf 90%"}, {"frequency_cm-1": 100, "symmetry": "A1g", "kinetic_energy_and_motion": "Hf 100%"}, {"frequency_cm-1": 260, "symmetry": "T2g", "kinetic_energy_and_motion": "Al 99%"}, {"frequency_cm-1": 278, "symmetry": "Eg", "kinetic_energy_and_motion": "Al 96%"}, {"frequency_cm-1": 286, "symmetry": "T2g", "kinetic_energy_and_motion": "Al 92%"}, {"frequency_cm-1": 308, "symmetry": "T2g", "kinetic_energy_and_motion": "Al 99%"}, {"frequency_cm-1": 312, "symmetry": "A1g", "kinetic_energy_and_motion": "Al 100%"}, {"frequency_cm-1": 365, "symmetry": "Eg", "kinetic_energy_and_motion": "Al 100%"}, {"frequency_cm-1": 393, "symmetry": "A1g", "kinetic_energy_and_motion": "Al 100%"}, {"frequency_cm-1": 395, "symmetry": "T2g", "kinetic_energy_and_motion": "Al 100%"}], "optical_modes_by_where_symmetry_allows_them": {"Raman": "3A1g + 3Eg + 5T2g", "infrared": "9T1u", "neither Raman nor infrared": "3A2u + 3Eu + 3T1g + 5T2u"}}, "ground_state": {"method": "r²SCAN", "program": "dft", "energy_above_hull_meV_per_atom": 0, "magnetic_order": "ferrimagnetic"}, "notes_on_the_results": {"notes": ["In r²SCAN the crystal has no gap, so any laser would be in resonance.", "A separate calculation of its harmonic spectrum, by frozen waves, found no imaginary mode at its own wavevectors."]}, "run_times": {"this_property": ["r²SCAN finite-difference Γ-point phonons with their ground state (29 atoms, 6×6×6 k-mesh, spin-polarised): 23 min on 16 vCPUs (AMD EPYC)."]}}